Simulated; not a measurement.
{"material": "amorphous SiO₂/largely crystalline HfO₂ with an oxide layer of 50% Be and 50% Y", "family": "dipole layers between amorphous silica and largely crystalline hafnia", "design": {"dopant": "Be", "codopant": "Y", "share": 50}, "added_cations_1e14_per_cm2": {"Be": 3.63, "Y": 3.63}, "method": "Learned potentials made this structure. NEP89 quenched the two films, and PET-MAD relaxed them, and then, with every mass set to 25 u, melted the middle of the stack at 5000 K, held it at 3200 K for 4.5 ps, cooled it to 1400 K in 9 ps and then to 100 K, and relaxed it. r²SCAN at 500 eV (PAW, Γ point, dipole correction) then relaxed it for up to 12 steps, towards 0.12 eV/Å. Atoms tagged 0 stayed where the potentials put them, and those tagged 2 moved as one body. The undoped stacks' and crystalline oxides' values were calculated beforehand in the DFT code, with the same PAW files. A threshold shift is the vacuum step of a blank, which is the same stack with a layer of HfO₂, less this stack's.", "check_against_measurements": "This method missed its check: for six elements, differences between mean shifts were 0.32 V off, where 0.25 was allowed and predicting no change gives 0.44. That supports a large change's direction, and not its size. The other quantities are unchecked. No measured shift was compared for Be. Measured with Y alone, in other stacks: −0.14 V for 0.1 nm of its oxide, and −0.22 V for 0.7 nm (Zheng et al., IEEE Transactions on Electron Devices, 2022).", "limits": "There is no silicon channel, gate metal or fixed charge, and the layer was put at the interface by hand. The potentials have no explicit long-range electrostatics. PET-MAD's energies favour large dipoles more than r²SCAN's do, so it probably exaggerates differences between layers. The slab's free faces can set its gap. The melt's height is fixed by an assumed volume for each oxide, which the added thickness mostly repeats.", "note": "This is one small glass. Its step scatters from glass to glass by 0.6 to 1.2 V, depending on the layer, so only the mean of many is a prediction. A state's shares are as the DFT code divides it among the atoms, and another division would give other shares.", "zero_of_the_shifts": "The blank only adds HfO₂ to HfO₂, which should shift nothing, yet its vacuum step lies 0.26 ± 0.05 V from that of the stack with no layer, for an unknown cause. So the zero of these shifts is unsure by about that much, and those from the blank were mostly more negative than the measured ones. This layer's mean shift is negative from the blank and positive from the stack with no layer, so the calculation doesn't show which way it moves a threshold.", "threshold_shift_of_all_cells_V": {"mean": -0.148, "standard_error": 0.07, "cells": 128, "mean_from_the_stack_with_no_layer": 0.117}, "r2SCAN": {"vacuum_step_hafnia_less_silica_eV": -1.399, "slab_gap_eV": 4.286, "highest_filled_state_shares": {"O": 0.95, "Si": 0.02, "Hf": 0.02, "Be": 0.0, "Y": 0.02}, "lowest_empty_state_shares": {"O": 0.39, "Si": 0.0, "Hf": 0.61, "Be": 0.0, "Y": 0.0}, "threshold_shift_V": 0.11, "largest_force_left_eV_per_angstrom": 0.077, "dopants": {"Be": {"effective_coordination_number": 2.8, "oxygen_bond_angstrom": 1.538, "share_of_its_oxygens_on_Si": 0.27, "share_of_its_oxygens_on_Hf": 0.64}, "Y": {"effective_coordination_number": 4.75, "oxygen_bond_angstrom": 2.255, "share_of_its_oxygens_on_Si": 0.38, "share_of_its_oxygens_on_Hf": 0.62}}, "Si_O_Si_bridges": 44, "oxygens_on_one_Si": 8, "O_O_bonds": 0}, "structure_from_the_learned_potentials": {"cell_angstrom": [10.5, 10.5, 28.0], "elements": "O O O Si O Si Si Si Si O O O Si O O Si O O Si O Si O O Si O Si O Si O Si O O O O O Si O O Si O Si O O O O O O Si O O O O O O O Si O Si Si Si Si O Si O O O O O Si O O O O Hf O Hf Hf O O O O O O O O O Hf Hf O O O Hf O Hf O O O O Hf O Hf O O O Hf O Hf Hf O O O O Hf Hf Hf O Hf Hf O Hf O O O Hf Hf Hf O O O Hf O Hf O O O O O O O O Hf O O O O O O O O O Be Be Y O O Y Y Y O Be Be O", "tags": "101001111001011111000011000010001111110101010010000100011110101101010100221221221222211121211122222122112111212212211112111122121221112121111222111111111111111111", "positions_angstrom": [[3.044, 5.348, 9.976], [8.64, 5.703, 7.443], [2.462, 9.833, 8.935], [5.654, 4.928, 6.633], [6.681, 10.021, 8.742], [6.126, 1.034, 9.034], [0.25, 3.609, 11.677], [2.247, 7.944, 12.424], [1.728, 4.892, 9.193], [6.353, 4.644, 8.079], [8.553, 8.902, 7.325], [1.323, 2.452, 12.123], [1.719, 0.686, 8.424], [8.073, 0.801, 11.885], [8.026, 6.247, 12.177], [9.184, 10.175, 11.474], [4.933, 0.936, 10.091], [0.219, 0.071, 11.842], [2.967, 1.622, 5.855], [2.766, 3.223, 5.544], [8.082, 9.222, 8.822], [2.188, 3.916, 7.913], [7.43, 7.804, 9.447], [1.413, 1.084, 11.288], [8.873, 7.211, 5.296], [7.969, 4.474, 8.29], [9.904, 9.843, 5.284], [2.728, 4.519, 6.497], [9.446, 2.763, 11.189], [0.227, 0.651, 5.825], [0.451, 7.987, 6.665], [4.494, 1.259, 5.361], [7.107, 3.645, 11.788], [9.131, 9.847, 9.877], [8.291, 4.792, 9.837], [3.046, 8.36, 9.292], [1.183, 1.448, 9.725], [6.305, 8.211, 11.748], [8.563, 2.838, 5.902], [2.856, 0.483, 11.536], [8.208, 5.837, 5.872], [7.273, 1.992, 9.731], [2.876, 1.287, 7.449], [9.443, 5.29, 15.714], [8.455, 3.114, 7.516], [5.592, 3.574, 5.768], [0.072, 4.464, 12.992], [9.53, 8.482, 6.111], [0.432, 0.506, 7.44], [6.58, 5.996, 5.825], [1.726, 0.815, 5.162], [2.418, 8.148, 10.788], [4.114, 5.325, 6.759], [0.811, 6.047, 8.452], [7.326, 1.817, 5.486], [7.573, 7.76, 12.674], [3.381, 6.788, 12.771], [4.348, 1.175, 11.62], [6.03, 7.572, 10.256], [1.43, 6.865, 7.199], [7.926, 2.303, 11.183], [1.761, 5.754, 6.048], [7.42, 5.142, 11.157], [0.735, 4.271, 10.298], [8.563, 4.352, 5.216], [0.747, 7.446, 12.656], [5.712, 1.647, 7.6], [4.674, 8.064, 9.553], [5.797, 2.002, 6.029], [8.911, 8.761, 12.318], [2.737, 7.598, 7.83], [9.898, 2.016, 5.521], [8.153, 3.016, 21.024], [9.627, 10.015, 22.409], [6.206, 9.982, 16.635], [9.629, 3.016, 22.409], [1.79, 8.265, 21.305], [6.35, 1.347, 18.619], [0.423, 4.764, 22.776], [2.903, 6.515, 21.021], [8.513, 0.315, 15.929], [5.624, 6.517, 20.827], [8.482, 1.267, 22.837], [3.23, 4.766, 22.835], [8.151, 6.519, 21.025], [5.599, 1.906, 15.227], [5.449, 3.315, 18.776], [1.152, 10.292, 14.857], [0.422, 8.266, 22.779], [2.43, 9.219, 13.515], [5.622, 10.016, 20.828], [5.466, 9.748, 18.51], [4.504, 5.623, 16.651], [0.39, 6.596, 18.622], [0.376, 3.015, 20.821], [5.671, 1.265, 22.784], [2.905, 3.016, 21.02], [8.482, 8.268, 22.837], [4.376, 3.014, 22.411], [1.239, 3.042, 17.249], [7.04, 1.267, 21.313], [3.229, 1.266, 22.834], [5.992, 5.898, 10.665], [3.748, 0.111, 18.365], [7.041, 4.766, 21.311], [0.988, 10.346, 16.92], [2.741, 4.7, 17.568], [0.13, 9.91, 18.698], [0.374, 10.014, 20.822], [6.89, 4.725, 19.173], [0.374, 6.516, 20.822], [8.483, 4.768, 22.836], [6.987, 1.476, 16.6], [7.038, 8.267, 21.314], [1.792, 4.764, 21.305], [1.481, 1.29, 19.173], [5.775, 6.5, 18.617], [2.57, 1.266, 17.371], [9.583, 4.765, 18.553], [4.374, 10.015, 22.412], [3.927, 2.845, 17.485], [8.875, 2.696, 16.647], [1.561, 4.813, 19.242], [8.217, 4.785, 17.083], [1.791, 1.266, 21.305], [9.627, 6.516, 22.408], [9.646, 8.254, 17.976], [5.671, 4.765, 22.781], [4.471, 7.768, 15.011], [4.374, 6.514, 22.411], [5.626, 3.015, 20.827], [4.769, 3.866, 15.384], [2.794, 4.028, 15.419], [10.198, 8.888, 14.725], [3.229, 8.266, 22.833], [6.701, 8.256, 19.247], [0.422, 1.266, 22.776], [6.413, 3.625, 16.893], [1.515, 6.19, 17.068], [9.455, 1.077, 18.783], [10.425, 2.817, 18.76], [2.902, 10.016, 21.021], [8.151, 10.017, 21.024], [5.67, 8.266, 22.786], [4.28, 4.945, 19.012], [7.229, 6.558, 17.165], [4.618, 7.948, 17.763], [4.991, 5.158, 13.897], [0.209, 1.582, 14.864], [1.412, 8.276, 19.227], [10.21, 8.214, 13.352], [9.509, 1.478, 15.838], [4.682, 10.0, 14.593], [7.363, 7.962, 14.222], [5.128, 0.337, 12.733], [0.524, 3.969, 15.017], [8.297, 8.541, 16.106], [4.137, 4.848, 11.703], [2.972, 0.54, 15.494], [4.422, 7.189, 16.395], [4.326, 6.623, 13.998], [4.243, 2.759, 11.881]]}, "structure_after_r2SCAN": {"cell_angstrom": [10.5, 10.5, 28.0], "elements": "O O O Si O Si Si Si Si O O O Si O O Si O O Si O Si O O Si O Si O Si O Si O O O O O Si O O Si O Si O O O O O O Si O O O O O O O Si O Si Si Si Si O Si O O O O O Si O O O O Hf O Hf Hf O O O O O O O O O Hf Hf O O O Hf O Hf O O O O Hf O Hf O O O Hf O Hf Hf O O O O Hf Hf Hf O Hf Hf O Hf O O O Hf Hf Hf O O O Hf O Hf O O O O O O O O Hf O O O O O O O O O Be Be Y O O Y Y Y O Be Be O", "tags": "101001111001011111000011000010001111110101010010000100011110101101010100221221221222211121211122222122112111212212211112111122121221112121111222111111111111111111", "positions_angstrom": [[3.026, 5.276, 9.954], [8.64, 5.703, 7.443], [2.456, 9.83, 8.935], [5.654, 4.928, 6.633], [6.681, 10.021, 8.742], [6.038, 0.99, 9.024], [0.101, 3.548, 11.508], [2.189, 7.688, 12.269], [1.705, 4.877, 9.167], [6.353, 4.644, 8.079], [8.553, 8.902, 7.325], [1.244, 2.499, 12.078], [1.719, 0.686, 8.424], [8.04, 0.774, 11.916], [7.979, 6.251, 12.171], [9.154, 10.164, 11.469], [4.764, 0.866, 9.984], [0.193, 0.046, 11.876], [2.967, 1.622, 5.855], [2.766, 3.223, 5.544], [8.082, 9.222, 8.822], [2.188, 3.916, 7.913], [7.452, 7.78, 9.4], [1.371, 1.087, 11.307], [8.873, 7.211, 5.296], [7.969, 4.474, 8.29], [9.904, 9.843, 5.284], [2.728, 4.519, 6.497], [9.425, 2.58, 10.921], [0.227, 0.651, 5.825], [0.451, 7.987, 6.665], [4.494, 1.259, 5.361], [7.178, 3.624, 11.802], [9.118, 9.884, 9.863], [8.31, 4.774, 9.834], [3.073, 8.358, 9.241], [1.2, 1.434, 9.737], [6.232, 8.178, 11.626], [8.563, 2.838, 5.902], [2.785, 0.466, 11.628], [8.208, 5.837, 5.872], [7.107, 1.971, 9.778], [2.876, 1.287, 7.449], [9.485, 5.116, 15.476], [8.455, 3.114, 7.516], [5.592, 3.574, 5.768], [-0.313, 4.368, 12.783], [9.53, 8.482, 6.111], [0.432, 0.506, 7.44], [6.58, 5.996, 5.825], [1.726, 0.815, 5.162], [2.455, 8.042, 10.692], [4.114, 5.325, 6.759], [0.811, 6.047, 8.452], [7.326, 1.817, 5.486], [7.483, 7.771, 12.567], [3.279, 6.502, 12.631], [4.327, 1.037, 11.571], [6.03, 7.512, 10.153], [1.43, 6.865, 7.199], [7.886, 2.245, 11.157], [1.761, 5.754, 6.048], [7.442, 5.12, 11.153], [0.66, 4.232, 10.187], [8.563, 4.352, 5.216], [0.663, 7.217, 12.379], [5.712, 1.647, 7.6], [4.701, 8.033, 9.433], [5.797, 2.002, 6.029], [8.852, 8.706, 12.202], [2.737, 7.598, 7.83], [9.898, 2.016, 5.521], [8.105, 2.79, 20.663], [9.579, 9.789, 22.047], [6.21, 9.766, 16.384], [9.58, 2.789, 22.047], [1.741, 8.039, 20.944], [6.335, 1.135, 18.334], [0.375, 4.537, 22.415], [2.854, 6.289, 20.66], [8.496, 0.128, 15.618], [5.576, 6.291, 20.466], [8.434, 1.04, 22.476], [3.182, 4.539, 22.474], [8.103, 6.292, 20.664], [5.588, 1.64, 14.94], [5.411, 3.091, 18.426], [1.099, 10.07, 14.552], [0.374, 8.04, 22.418], [2.373, 8.937, 13.337], [5.574, 9.789, 20.466], [5.409, 9.534, 18.224], [4.463, 5.432, 16.364], [0.356, 6.383, 18.266], [0.328, 2.788, 20.459], [5.623, 1.039, 22.423], [2.857, 2.789, 20.659], [8.434, 8.041, 22.476], [4.328, 2.788, 22.05], [1.211, 2.85, 16.891], [6.992, 1.04, 20.951], [3.181, 1.04, 22.473], [6.018, 5.844, 10.589], [3.738, -0.036, 17.987], [6.993, 4.54, 20.95], [0.985, 10.121, 16.596], [2.709, 4.498, 17.231], [0.119, 9.697, 18.361], [0.325, 9.788, 20.46], [6.845, 4.498, 18.814], [0.326, 6.29, 20.461], [8.435, 4.542, 22.475], [6.979, 1.253, 16.313], [6.99, 8.041, 20.953], [1.744, 4.538, 20.944], [1.449, 1.087, 18.812], [5.726, 6.276, 18.264], [2.529, 1.081, 16.994], [9.542, 4.563, 18.238], [4.325, 9.789, 22.05], [3.909, 2.653, 17.087], [8.853, 2.508, 16.35], [1.516, 4.576, 18.885], [8.192, 4.579, 16.759], [1.742, 1.04, 20.944], [9.579, 6.29, 22.047], [9.62, 8.04, 17.686], [5.623, 4.538, 22.42], [4.395, 7.579, 14.779], [4.326, 6.288, 22.05], [5.578, 2.788, 20.466], [4.747, 3.605, 15.072], [2.772, 3.847, 15.049], [10.157, 8.636, 14.504], [3.181, 8.039, 22.472], [6.678, 8.026, 18.886], [0.374, 1.04, 22.415], [6.379, 3.405, 16.552], [1.533, 6.021, 16.742], [9.432, 0.857, 18.428], [10.391, 2.609, 18.405], [2.853, 9.79, 20.66], [8.103, 9.79, 20.663], [5.622, 8.039, 22.425], [4.234, 4.696, 18.696], [7.191, 6.344, 16.833], [4.533, 7.753, 17.496], [5.046, 5.008, 13.689], [0.176, 1.39, 14.585], [1.39, 8.052, 18.874], [10.161, 7.965, 13.144], [9.473, 1.296, 15.525], [4.702, 9.773, 14.393], [7.157, 8.025, 14.077], [5.16, 0.083, 12.525], [0.5, 3.749, 14.692], [8.226, 8.372, 15.912], [4.194, 4.678, 11.573], [2.927, 0.367, 15.137], [4.31, 6.992, 16.144], [4.278, 6.407, 13.819], [4.322, 2.602, 11.948]]}, "run_times": ["melt and quench of 2 cells with the learned potential PET-MAD, 64 runs (162 atoms): 2,547 to 5,842 s each on 4 vCPUs (AMD EPYC, Intel Xeon).", "r²SCAN relaxation, 128 runs (162 atoms): 96 to 943 s each on 16 vCPUs (AMD EPYC, Intel Xeon).", "HSE06 single point, 4 runs (162 atoms): 410 to 901 s each on 16 vCPUs (AMD EPYC, Intel Xeon)."]}